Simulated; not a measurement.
{"formula": "Ba4Hf3O10", "space_group": "I4/mmm", "property": "phonon spectrum", "method": {"name": "harmonic phonons by finite displacements in r²SCAN", "program": "The DFT code for the forces and phonopy 4.13 for the interpolation, with our own scripts for the force constants and sums", "known_error": "In our tests of r²SCAN on insulators without moments, the highest optical frequency at Γ, without any longitudinal shift, was typically 1.3% from the measured one (91 crystals) and the entropy at 298 K 1.2% (62), with nine in ten within about 6 and 4%, but one soft polar mode was 30% too low."}, "notes": ["The force constants are from frozen waves at 10 distinct wavevectors, on a superlattice that is at least 11 Å across.", "The LO–TO splitting is from Born charges and ε∞ found by perturbation theory with r²SCAN.", "The sums over the modes are given whether or not the crystal survives to each temperature, and leave out anharmonicity and thermal expansion.", "An instability between the calculated wavevectors could be missed, as could a weak one to a uniform strain.", "The Debye temperature is that of a Debye spectrum with the same mean frequency, and can lie far from the usual one, which rests on the sound waves.", "The dispersion's lines are in the reciprocal axes of the conventional cell, and run from Γ up to the wave that doubles the primitive cell. At ζ = 0 the longitudinal modes have their shift for that direction.", "Wavevectors q are in the reciprocal axes of the conventional cell.", "The values leave out spin–orbit coupling.", "The remaining notes are on the crystal's structure and ground state.", "The gap in r²SCAN is typically 20 to 30% too narrow, by our tests."], "values": {"has_imaginary_modes": false, "highest_frequency_cm-1": 805, "optical_frequencies_at_gamma_cm-1": [52, 52, 64, 64, 86, 86, 105, 106, 106, 109, 109, 109, 109, 118, 122, 142, 146, 168, 180, 180, 195, 195, 209, 209, 223, 223, 225, 225, 234, 238, 238, 250, 253, 261, 269, 269, 402, 413, 475, 513, 513, 520, 520, 523, 523, 550, 660, 709], "frequencies_at_zone_boundary_cm-1": {"q = (0, 0, 1)": [26, 26, 37, 37, 54, 70, 72, 72, 83, 83, 107, 107, 109, 109, 110, 110, 128, 137, 138, 158, 164, 184, 184, 189, 189, 212, 212, 221, 221, 225, 225, 234, 241, 241, 254, 260, 268, 268, 394, 407, 412, 513, 513, 520, 520, 523, 523, 549, 611, 682, 709], "q = (1/2, 1/2, 0)": [68, 77, 79, 82, 85, 92, 92, 93, 95, 100, 101, 106, 110, 112, 115, 116, 117, 118, 132, 153, 155, 165, 175, 182, 187, 202, 230, 232, 251, 257, 288, 294, 323, 326, 359, 360, 377, 378, 388, 400, 416, 447, 458, 517, 551, 576, 582, 583, 787, 793, 805], "q = (1/2, 0, 1/2)": [80, 81, 81, 83, 85, 86, 90, 90, 92, 100, 100, 101, 106, 111, 116, 138, 138, 155, 159, 179, 184, 184, 194, 204, 210, 212, 244, 251, 251, 282, 284, 285, 291, 294, 306, 306, 312, 376, 376, 418, 423, 468, 479, 497, 505, 509, 535, 565, 739, 748, 769]}, "dispersion_cm-1": {"(ζ, 0, 0)": {"ζ = 0": [0, 0, 0, 52, 52, 64, 64, 86, 86, 105, 107, 107, 109, 109, 109, 118, 122, 125, 142, 146, 168, 180, 195, 195, 197, 209, 221, 223, 225, 225, 234, 238, 238, 250, 253, 261, 269, 269, 389, 402, 413, 475, 513, 513, 520, 520, 523, 550, 660, 662, 709], "ζ = 1/2": [80, 81, 81, 83, 85, 86, 90, 90, 92, 100, 100, 101, 106, 111, 116, 133, 143, 150, 163, 178, 184, 184, 194, 204, 210, 212, 245, 249, 251, 282, 284, 285, 291, 293, 306, 306, 312, 375, 376, 418, 423, 468, 479, 497, 506, 509, 535, 565, 739, 748, 769], "ζ = 1": [26, 26, 37, 37, 54, 70, 72, 72, 83, 83, 107, 107, 109, 109, 110, 110, 128, 137, 138, 158, 164, 184, 184, 189, 189, 212, 212, 221, 221, 225, 225, 234, 241, 241, 254, 260, 268, 268, 394, 407, 412, 513, 513, 520, 520, 523, 523, 549, 611, 682, 709]}, "(ζ, ζ, 0)": {"ζ = 0": [0, 0, 0, 52, 52, 64, 64, 86, 86, 105, 107, 107, 109, 109, 109, 118, 122, 125, 142, 146, 168, 180, 195, 195, 197, 209, 221, 223, 225, 225, 234, 238, 238, 250, 253, 261, 269, 269, 389, 402, 413, 475, 513, 513, 520, 520, 523, 550, 660, 662, 709], "ζ = 1/4": [70, 72, 75, 83, 83, 84, 90, 93, 96, 96, 99, 118, 128, 130, 140, 141, 144, 147, 159, 161, 162, 165, 179, 191, 192, 211, 215, 219, 230, 235, 252, 279, 294, 295, 327, 333, 348, 352, 387, 409, 412, 461, 488, 527, 548, 551, 554, 556, 736, 744, 764], "ζ = 1/2": [68, 77, 79, 82, 85, 92, 92, 93, 95, 100, 101, 106, 110, 112, 115, 116, 117, 118, 132, 153, 155, 165, 175, 182, 187, 202, 230, 232, 251, 257, 288, 294, 323, 326, 359, 360, 377, 378, 388, 400, 416, 447, 458, 517, 551, 576, 582, 583, 787, 793, 805]}, "(0, 0, ζ)": {"ζ = 0": [0, 0, 0, 52, 52, 64, 64, 86, 86, 105, 107, 107, 109, 109, 109, 109, 118, 136, 142, 146, 171, 180, 180, 195, 195, 209, 209, 223, 223, 225, 225, 234, 238, 238, 253, 261, 269, 269, 397, 402, 413, 513, 513, 520, 520, 523, 523, 550, 610, 682, 709], "ζ = 1/2": [15, 15, 31, 45, 45, 68, 68, 85, 85, 89, 107, 107, 109, 109, 110, 110, 127, 133, 143, 151, 169, 182, 182, 193, 193, 211, 211, 222, 222, 225, 225, 234, 240, 240, 254, 260, 268, 268, 395, 405, 412, 513, 513, 520, 520, 523, 523, 550, 611, 682, 709], "ζ = 1": [26, 26, 37, 37, 54, 70, 72, 72, 83, 83, 107, 107, 109, 109, 110, 110, 128, 137, 138, 158, 164, 184, 184, 189, 189, 212, 212, 221, 221, 225, 225, 234, 241, 241, 254, 260, 268, 268, 394, 407, 412, 513, 513, 520, 520, 523, 523, 549, 611, 682, 709]}}, "density_of_states": {"bin_width_cm-1": 50, "percent_of_modes": [1, 18, 17, 12, 11, 8, 5, 5, 4, 3, 7, 3, 0, 1, 2, 3, 0]}, "mean_frequency_cm-1": 269, "mean_frequency_by_element_cm-1": {"Ba": 103, "Hf": 167, "O": 367}, "debye_temperature_of_the_mean_frequency_K": 517, "widest_gap_cm-1": 27, "branch_groups": [{"branches": 41, "range_cm-1": [0, 423], "kinetic_energy_percent": {"O": 49, "Ba": 29, "Hf": 22}}, {"branches": 7, "range_cm-1": [447, 583], "kinetic_energy_percent": {"O": 99}}, {"branches": 3, "range_cm-1": [610, 805], "kinetic_energy_percent": {"O": 98}}], "zero_point_energy_meV_per_atom": 50.1, "vibrational_free_energy_meV_per_atom": {"50 K": 50, "100 K": 47, "200 K": 33, "298 K": 9, "600 K": -101, "1000 K": -305}, "vibrational_entropy_J_per_K_mol_atoms": {"50 K": 2.5, "100 K": 8.4, "200 K": 18.8, "298 K": 26.6, "600 K": 42.5, "1000 K": 54.8}, "isochoric_heat_capacity_J_per_K_mol_atoms": {"50 K": 5.4, "100 K": 11.7, "200 K": 18.2, "298 K": 21.0, "600 K": 23.8, "1000 K": 24.5}, "isochoric_specific_heat_at_298_K_J_per_g_K": 0.287, "mean_on_site_force_constant_N_per_m": {"Ba": 101, "Hf": 364, "O": 159}, "rms_displacement_along_one_axis_at_298_K_Å": {"Ba": 0.081, "Hf": 0.055, "O": 0.095}, "rms_displacement_along_one_axis_at_0_K_Å": {"Ba": 0.036, "Hf": 0.027, "O": 0.062}, "rms_displacement_by_axis_at_298_K_Å": {"Ba": {"c": 0.076, "perpendicular to c": 0.084}, "Hf": {"c": 0.058, "perpendicular to c": 0.053}, "O": {"c": 0.091, "perpendicular to c": 0.096}}}, "structure": {"cell": {"a": 4.175, "c": 30.163}, "sites": [["Ba", "4e", 0, 0, 0.2963], ["Ba", "4e", 0, 0, 0.4312], ["Hf", "2a", 0, 0, 0], ["Hf", "4e", 0, 0, 0.1394], ["O", "4c", 0, 0.5, 0], ["O", "4e", 0, 0, 0.0693], ["O", "4e", 0, 0, 0.2082], ["O", "8g", 0, 0.5, 0.1386]], "relaxed_in": "r²SCAN", "starting_structure": "a calculated one from the Alexandria database"}, "ground_state": {"method": "r²SCAN", "program": "dft", "energy_above_hull_meV_per_atom": 0, "magnetic_order": "none"}, "notes_on_the_results": {"notes": ["The optical frequencies at Γ are without the shift of the longitudinal modes, which takes none above the highest.", "The zone's boundary is listed only where a wave doubles the cell. The softest mode there has 47% of its kinetic energy on Hf, 40% on Ba and 13% on O, and moves the atoms mostly perpendicular to c."]}, "run_times": {"this_property": ["r²SCAN single point, 69 runs: from 28 s (17 atoms, 128 k-points) to 9.2 min (68 atoms, 32 k-points) on 4 vCPUs, summing to 3.5 h.", "r²SCAN single point, 30 runs: from 14 s (17 atoms, 128 k-points) to 86 s (68 atoms, 32 k-points) on 16 vCPUs, summing to 24 min.", "r²SCAN single point, 6 runs: from 3 s (34 atoms, 64 k-points) to 5 s (68 atoms, 32 k-points) on one H100 GPU, summing to 26 s.", "r²SCAN DFPT permittivity and Born charges with their ground state (17 atoms, 49 k-points, further k-points of its own for the field's response): 30 s on 16 vCPUs (Intel Xeon).", "phonopy, phonon spectrum and thermal properties from given force constants (17 atoms): 4 s on 4 vCPUs (AMD EPYC).", "phonopy, phonon density of states from given force constants (17 atoms): 3 s on 4 vCPUs (AMD EPYC).", "phonopy, phonon dispersion from given force constants (17 atoms): 2 s on 4 vCPUs (AMD EPYC).", "Together these used 20 vCPU-hours and 26 s of an H100."]}}